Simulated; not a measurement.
{"formula": "C2H5N5", "space_group": "P2_1/c", "property": "Bader charges", "method": {"name": "r²SCAN+rVV10, with Bader's analysis of the density", "program": "our DFT code", "known_error": "In our tests on over 100 crystals, our DFT code's and VASP's mean charges of an element differed by 0.01 e in the median, and by about 0.3 e at most, in perchlorates, where our DFT code's match a calculation with all the electrons."}, "notes": ["Sites are numbered by element in the order of the structure's list, and are given only where an element's atoms differ by 0.05 e or more.", "A Bader charge is not an oxidation state: in a salt it's usually smaller, and in an alloy it also counts how the atoms share the space.", "Our own script averages the atoms' charges, and gives any maximum of the density on a bond between two like atoms of a non-metal or metalloid to those atoms.", "The remaining notes are on the crystal's structure and ground state.", "In a crystal of molecules, the gap in r²SCAN+rVV10 was typically 35 to 45% narrower than by G₀W₀ in our tests."], "caution": "The crystal's structure or ground state is in some doubt; see the notes after the results.", "structure": {"cell": {"a": 6.045, "b": 5.911, "c": 12.276, "beta": 114.71}, "sites": [["C", "4e", 0.1336, 0.1877, 0.1535], ["C", "4e", 0.1607, 0.0604, 0.9047], ["H", "4e", 0.1509, 0.5323, 0.1632], ["H", "4e", 0.2507, 0.5659, 0.0079], ["H", "4e", 0.2877, 0.5722, 0.8804], ["H", "4e", 0.3418, 0.1325, 0.9456], ["H", "4e", 0.4282, 0.1046, 0.7212], ["N", "4e", 0.042, 0.6709, 0.6499], ["N", "4e", 0.1142, 0.6648, 0.4051], ["N", "4e", 0.2325, 0.5143, 0.6885], ["N", "4e", 0.2471, 0.1123, 0.6637], ["N", "4e", 0.2905, 0.6666, 0.9507]], "relaxed_in": "r²SCAN+rVV10", "starting_structure": "a measured one from the Crystallography Open Database"}, "values": {"mean_charges_e": {"C": 1.34, "H": 0.4, "N": -0.94}, "charges_of_unlike_sites_e": {"C1": 1.61, "C2": 1.07, "H1": 0.5, "H2": 0.43, "H3": 0.43, "H4": 0.17, "H5": 0.5, "N1": -0.85, "N2": -0.96, "N3": -0.82, "N4": -1.35, "N5": -0.72}, "mean_basin_volumes_Å3": {"C": 6.5, "H": 3.5, "N": 13.8}}, "ground_state": {"method": "r²SCAN+rVV10", "program": "our DFT code", "energy_above_hull_meV_per_atom": 218, "magnetic_order": "none"}, "notes_on_the_results": {"notes": ["The remaining notes are on the crystal's structure and ground state.", "Another structure of this formula, a measured one (COD 2017503) in space group P3_1, made of separate C₂H₅N₅ molecules whose atoms are bonded differently, lies 12 meV per atom below the crystal."]}, "run_times": {"this_property": ["Our DFT code, r²SCAN+rVV10 single point with Bader charges (48 atoms, 100 k-points): 17 s on 16 vCPUs (Intel Xeon)."]}}